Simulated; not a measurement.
{"formula": "RhPt6Cu", "space_group": "P4/mmm", "property": "Bader charges", "method": {"name": "r²SCAN, with Bader's analysis of the density", "program": "our DFT code", "known_error": "In our tests on over 100 crystals, our DFT code's and VASP's mean charges of an element differed by 0.01 e in the median, and by about 0.3 e at most, in perchlorates, where our DFT code's match a calculation with all the electrons."}, "notes": ["A Bader charge is not an oxidation state: in a salt it's usually smaller, and in an alloy it also counts how the atoms share the space.", "Our own script averages the atoms' charges, and gives any maximum of the density on a bond between two like atoms of a non-metal or metalloid to those atoms.", "Electrons between the atoms, as in an electride, count as an atom's unless the density has a maximum there.", "The values leave out spin–orbit coupling.", "The remaining notes are on the crystal's structure and ground state.", "The magnetic orders were compared without spin–orbit coupling, which is strong on Rh, and can change which is lowest.", "r²SCAN can give a metal moments that are too large, or that the real one lacks, and can choose the wrong order."], "structure": {"cell": {"a": 3.895, "c": 7.756}, "sites": [["Rh", "1a", 0, 0, 0], ["Pt", "1c", 0.5, 0.5, 0], ["Pt", "1d", 0.5, 0.5, 0.5], ["Pt", "4i", 0, 0.5, 0.2537], ["Cu", "1b", 0, 0, 0.5]], "relaxed_in": "r²SCAN", "starting_structure": "a calculated one from the Alexandria database"}, "values": {"mean_charges_e": {"Rh": 0.34, "Pt": -0.14, "Cu": 0.48}, "mean_basin_volumes_Å3": {"Rh": 13.3, "Pt": 15.7, "Cu": 10.0}}, "ground_state": {"method": "r²SCAN", "program": "our DFT code", "energy_above_hull_meV_per_atom": 4, "magnetic_order": "ferromagnetic"}, "run_times": {"this_property": ["Our DFT code, r²SCAN single point with Bader charges (8 atoms, 784 k-points, spin-polarised): 81 s on 4 vCPUs (AMD EPYC)."]}}